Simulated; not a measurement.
{"formula": "Pd2PtZn", "space_group": "P4/mmm", "property": "Bader charges", "method": {"name": "r²SCAN, with Bader's analysis of the density", "program": "our DFT code", "known_error": "In our tests on over 100 crystals, our DFT code's and VASP's mean charges of an element differed by 0.01 e in the median, and by about 0.3 e at most, in perchlorates, where our DFT code's match a calculation with all the electrons."}, "notes": ["A Bader charge is not an oxidation state: in a salt it's usually smaller, and in an alloy it also counts how the atoms share the space.", "Our own script averages the atoms' charges, and gives any maximum of the density on a bond between two like atoms of a non-metal or metalloid to those atoms.", "Electrons between the atoms, as in an electride, count as an atom's unless the density has a maximum there.", "The values leave out spin–orbit coupling."], "values": {"mean_charges_e": {"Pd": -0.17, "Pt": -0.18, "Zn": 0.52}, "mean_basin_volumes_Å3": {"Pd": 15.1, "Pt": 17.0, "Zn": 10.6}}, "structure": {"cell": {"a": 2.812, "c": 7.315}, "sites": [["Pd", "2g", 0, 0, 0.2717], ["Pt", "1c", 0.5, 0.5, 0], ["Zn", "1d", 0.5, 0.5, 0.5]], "relaxed_in": "r²SCAN", "starting_structure": "a calculated one from the Alexandria database"}, "ground_state": {"method": "r²SCAN", "program": "our DFT code", "energy_above_hull_meV_per_atom": 35, "magnetic_order": "none"}, "run_times": {"this_property": ["Our DFT code, r²SCAN single point with Bader charges (4 atoms, 3,468 k-points): 22 s on 4 vCPUs (AMD EPYC)."]}}